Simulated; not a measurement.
{"step": "HCOOH* → COOH* + H*", "covered_by": "(CH3)3CN*, 5 in the cell, or 3.0 a nm²", "face": "Mo(321)", "about": "Part of a network of reactions for the thermal atomic layer deposition of Mo on itself. The slab was cut from the crystal at rev-vdW-DF2's lattice (a = 3.149 Å), and is 8.2 Å thick, with its lowest 45% of atoms held. It has narrow (110) terraces, between close-packed steps. In rev-vdW-DF2's tests of this slab with Cl, CO and an adatom, a finer k-mesh than the energies' moved an energy of adsorption by up to 0.02 eV (0.9%), a wider cell (where the site was the same) by 0.010 eV (0.5%), and more held layers by 0.007 eV (0.4%), where the percentages are of those energies' mean size.", "method": "Plane-wave PAW DFT in our DFT code. rev-vdW-DF2 made the structures and vibrations, from starts that learned potentials proposed, and r²SCAN+rVV10, optB88-vdW and RPBE are single points on those structures. optB88-vdW is close kin to rev-vdW-DF2, so their agreement shows little. RPBE has no dispersion, so it binds large fragments too weakly, to the slab and to each other. A star marks what is adsorbed. Energies are electronic, with no zero-point energy unless they say so. PET-MAD ran with D3 dispersion. The slab is Mo99, with its lowest 45 atoms held, in a cell of 1.67 nm² by 27.5 Å, with a dipole correction. Its k-mesh is 2×2 shifted for structures and 2×2 shifted for energies, which are extrapolated from a Gaussian smearing of 0.2 eV. Each energy had a search for lower electronic states. rev-vdW-DF2's also tested for a magnet, and the other methods have spin only where it found one. In a bond or a structure the slab's atoms are marked (s) and the layer's (l), and z is from the slab's highest atom under the layer alone. Atoms count as bonded within 1.22 times the sum of their covalent radii plus 0.1 Å, and hollows of different stacking aren't told apart. Wavenumbers are with the slab held still, so by the reduced mass the stretch of a bond to one of its atoms is too low, by up to about half where that atom is much the lighter. The layer is held still too, so the stretch of a heavy atom's bond to one of its light atoms can be several times too low. The layer's copies are spectators, and whatever the equation names is added to them. Every structure has that same count, which stay whole on the slab but are arranged anew, and its energy is taken against the layer alone, as its own search arranged it, which needn't be the lowest way. What is added can squeeze the spectators into the rest of a small cell, which can cost more than on a wide face at this coverage. Only a metal atom that is added, bare or in a complex, may bond to spectators, and not if one of its ligands is their like. Any other bond to one counts as another species, and so as another step. Whether such a layer would form, or last at a process's temperature, isn't tested here. Each reactant and product is at its lowest found, in a cell of its own with the whole layer.", "the_layer_alone_in_rev-vdW-DF2": {"copies_by_their_bonds": {"N to 3 Mo": 4, "N to 2 Mo": 1}}, "search": "The learned potential PET-MAD began 18 scans and 40 guesses with the bonds half made, tried tops in 64 further arrangements of the spectators, and refined the lowest. DFT tried 3 of its lowest paths, and a lower one may exist. Moves between sites, of the spectators too, are taken to be faster than the step.", "known_errors": ["Against 15 barriers of small molecules on Ru, Rh, Ir and NiAl, derived from measurements (three are those of functionals that match molecular beams, one of them RPBE), the mean absolute error was 0.41 eV (46% of the mean size) in rev-vdW-DF2, 0.50 (55%) in r²SCAN+rVV10, 0.35 (39%) in optB88-vdW and 0.16 (18%) in RPBE. On average rev-vdW-DF2 put the 7 from the gas 0.56 eV (77%) too low, the 5 splittings on the surface 0.29 eV (31%) too low and the 3 recombinations 0.28 eV (22%) too high. In rev-vdW-DF2, 29 differences between them of over 0.2 eV (0.87 on average) were 58% off, and 86% had the right sign. So rev-vdW-DF2 missed our pass mark (0.2 eV and 25%, with differences under 50% off and 85% right in sign). RPBE met it. Trends between faces are barely tested. No measured case had a halogen, a precursor or a large ligand, or was on Mo or a silicide.", "That check is of clean faces. Among spectators only two values were checked, water's binding among O on Ru and CO's barrier to burning among O on Rh (with 0.44 of a layer, against the measured 0.5), and the mean absolute error was 0.18 eV (20% of the mean size) in rev-vdW-DF2, 0.33 (37%) in r²SCAN+rVV10, 0.18 (21%) in optB88-vdW and 0.27 (30%) in RPBE. These are too few for a pass.", "A lower arrangement may exist. A fragment that is no step's reactant has seldom had such a start.", "Of 161 random states and tops on covered faces, a search twice as long from another seed found one lower by over 0.1 eV for 29 (18%), by 1.12 eV at most, and only a higher one for 25. It found one for 1 of the 2 that had none.", "In 14 random cases with no spin in the narrower cells, VASP's r²SCAN+rVV10 gave the saddles' heights over their two ends within 0.008 eV of this program's on average (1.0% of their mean size), and 0.04 eV at worst."], "outcome": "The top is a saddle that was converged on DFT's forces, with a negative curvature along its mode. DFT relaxations from its two sides gave the structures before and after it. Those could stop at 0.05 eV/Å, so either may be a shelf and no true minimum.", "top_above_the_reactants_eV": {"covered": {"rev-vdW-DF2": 0.15, "r²SCAN+rVV10": 0.1, "optB88-vdW": 0.27, "RPBE": 0.2, "range": "0.17 eV, 94% of their mean size (0.17 eV without RPBE)"}, "clean": {"rev-vdW-DF2": 0.31, "r²SCAN+rVV10": 0.3, "optB88-vdW": 0.37, "RPBE": 0.45}}, "top_above_the_free_molecule_eV": {"covered": {"rev-vdW-DF2": -1.26, "r²SCAN+rVV10": -1.59, "optB88-vdW": -1.2, "RPBE": 0.22, "range": "1.81 eV, 170% of their mean size (0.39 eV without RPBE)", "signs": "differ, but only by RPBE's"}, "clean": {"rev-vdW-DF2": -1.45, "r²SCAN+rVV10": -1.75, "optB88-vdW": -1.39, "RPBE": -0.62}}, "top_above_the_products_eV": {"covered": {"rev-vdW-DF2": 0.91, "r²SCAN+rVV10": 0.91, "optB88-vdW": 0.96, "RPBE": 1.05, "range": "0.14 eV, 15% of their mean size (0.05 eV without RPBE)"}, "clean": {"rev-vdW-DF2": 0.91, "r²SCAN+rVV10": 0.98, "optB88-vdW": 0.95, "RPBE": 0.98}}, "reaction_energy_eV": {"covered": {"rev-vdW-DF2": -0.76, "r²SCAN+rVV10": -0.81, "optB88-vdW": -0.69, "RPBE": -0.85, "range": "0.16 eV, 21% of their mean size (0.12 eV without RPBE)", "signs": "agree"}, "clean": {"rev-vdW-DF2": -0.6, "r²SCAN+rVV10": -0.69, "optB88-vdW": -0.58, "RPBE": -0.54}}, "rise_of_the_top_from_the_clean_face_eV": {"rev-vdW-DF2": 0.2, "r²SCAN+rVV10": 0.17, "optB88-vdW": 0.19, "RPBE": 0.84, "range": "0.67 eV, 191% of their mean size (0.03 eV without RPBE)", "signs": "agree"}, "rates": {"about": "By transition-state theory, at kT/h over the highest in free energy of the top and the two sides, with no tunnelling, diffusion or count of equivalent paths. Where two fragments meet, a constant is per site, and is to be multiplied by both coverages. The adsorbate's atoms vibrate harmonically on a rigid slab, with imaginary modes and those under 50 cm⁻¹ raised to that, which understates the entropy of what is loosely bound. They leave out the layer's own vibrations and the entropy of its arrangements.", "°C": [200, 300, 400], "forward": {"rev-vdW-DF2_zero_point_change_to_the_top_eV": -0.12, "rev-vdW-DF2_prefactor_over_the_top_at_300_°C_per_s": "9.5e+12", "log10_rate_constant_per_s": {"rev-vdW-DF2": [12.6, 12.7, 12.8], "r²SCAN+rVV10": [13.0, 13.1, 13.1], "optB88-vdW": [11.3, 11.6, 11.9], "RPBE": [12.1, 12.3, 12.4], "range": [1.7, 1.5, 1.2], "range_without_RPBE": [1.7, 1.5, 1.2]}}, "backward": {"rev-vdW-DF2_zero_point_change_to_the_top_eV": 0.01, "rev-vdW-DF2_prefactor_over_the_top_at_300_°C_per_s": "8.0e+12", "log10_rate_constant_per_s": {"rev-vdW-DF2": [3.1, 4.8, 6.0], "r²SCAN+rVV10": [3.0, 4.8, 6.0], "optB88-vdW": [2.6, 4.4, 5.7], "RPBE": [1.6, 3.6, 5.0], "range": [1.5, 1.2, 1.0], "range_without_RPBE": [0.5, 0.4, 0.3]}}, "from_the_gas": {"about": "Of an ideal gas that is trapped at every collision, and then either leaves or takes this step, on 15 sites a nm². It assumes a free way to where the path begins, which may be a ready hole in the layer, so the real chance may be orders of magnitude lower.", "collisions_per_site_and_s_at_10_Pa": [12000.0, 11000.0, 10000.0], "log10_chance_per_collision_if_the_way_in_is_free": {"rev-vdW-DF2": [0.0, 0.0, 0.0], "r²SCAN+rVV10": [0.0, 0.0, 0.0], "optB88-vdW": [0.0, 0.0, 0.0], "RPBE": [-6.3, -5.9, -5.7], "range": [6.3, 5.9, 5.7], "range_without_RPBE": [0.0, 0.0, 0.0]}}}, "in_rev-vdW-DF2": {"apart": {"HCOOH*": "O to 3 Mo; C to 2 Mo; O to 1 Mo", "H*": "H to 2 Mo", "COOH*": "O to 2 Mo; C to 2 Mo; O to 1 Mo"}, "along_the_path": {"before": {"eV_against_the_top_on_the_structures_mesh": -0.04, "parting_C2–H3_Å": 1.19, "bonded": "O to 2 Mo; C to 2 Mo; H to 1 Mo"}, "top": {"eV_against_the_top_on_the_structures_mesh": 0.0, "parting_C2–H3_Å": 1.4, "bonded": "O to 2 Mo; C to 2 Mo; H to 1 Mo"}, "after": {"eV_against_the_top_on_the_structures_mesh": -0.78, "parting_C2–H3_Å": 2.73, "bonded": "O to 2 Mo; C to 2 Mo; H to 3 Mo"}}, "at_the_top": {"bonds_to_the_slab_Å": {"O1–Mo(s)": [2.22, 2.25], "C2–Mo(s)": [2.16, 2.37], "H3–Mo(s)": [1.84]}, "own_bonds_Å": {"O1–C2": 1.34, "C2–H3": 1.4, "C2–O4": 1.37, "O4–H5": 0.98}, "bader_charge_e": -0.94, "bader_charges_e": {"O1": -1.11, "C2": 0.8, "H3": -0.11, "O4": -1.08, "H5": 0.55}, "work_function_eV": {"the_layer_alone": 3.45, "with_it": 3.56}, "wavenumbers_cm-1": "546i 145 164 263 270 361 530 550 670 794 1005 1112 1280 1650 3476", "to_the_nearest_spectators_Å": ["O1–H(l) 2.35", "H5–H(l) 2.44", "C2–H(l) 2.52"], "structure_Å": "O1 0.00 0.00 1.62; C2 0.10 -1.27 1.20; H3 1.42 -1.51 0.79; O4 -0.18 -2.16 2.21; H5 -0.10 -3.05 1.81; Mo(s) -1.47 -0.03 -0.08; Mo(s) 0.92 1.20 -0.01; Mo(s) 0.62 -1.67 -0.86; H(l) -1.92 0.28 2.95; H(l) -0.79 -5.16 2.82; H(l) 1.85 -0.96 2.97"}}, "notes": ["Some of the clean face's values are from a cell of another width."], "doubts": ["The barrier to getting through the layer from the gas has no estimate here, and may be what limits this step."], "notes_on_the_results": {"doubts": ["The top is taken against the reactant's rearranged layer too."]}, "run_times": ["a search for a fragment's layers with the learned potential PET-MAD (225 atoms): 6,111 s on 16 vCPUs (AMD EPYC).", "anneals by molecular dynamics, and relaxations with a learned potential, and not DFT (169 atoms): 160 s on one shared H100.", "relaxations with a learned potential, and not DFT (169 atoms): 2 s on one shared H100.", "rev-vdW-DF2 relaxation of a slab in our DFT code, 5 runs (169 atoms): 235 to 393 s each on 16 vCPUs (AMD EPYC, Intel Xeon).", "rev-vdW-DF2 single point on a slab in our DFT code, with a search for lower electronic states, 5 runs (169 to 174 atoms): 65 to 1,796 s each on 16 vCPUs (AMD EPYC, Intel Xeon).", "a search for a fragment's poses with the learned potential PET-MAD (104 atoms): 499 s on 16 vCPUs (Intel Xeon).", "a search for a step's saddles with the learned potential PET-MAD, 2 runs (104 to 174 atoms): 1,055 to 2,870 s each on 16 vCPUs (AMD EPYC).", "a search for a fragment's poses among spectators with the learned potential PET-MAD (174 atoms): 1,106 s on 16 vCPUs (AMD EPYC).", "rev-vdW-DF2 search for a saddle and its ends in our DFT code, with the learned potential PET-MAD choosing the steps (174 atoms): 2,080 s on 16 vCPUs (AMD EPYC).", "r²SCAN+rVV10 single point on a slab in our DFT code, with a search for lower electronic states, 3 runs (169 to 174 atoms): 356 to 502 s each on 16 vCPUs (AMD EPYC, Intel Xeon).", "optB88-vdW single point on a slab in our DFT code, with a search for lower electronic states, 3 runs (169 to 174 atoms): 95 to 150 s each on 16 vCPUs (AMD EPYC, Intel Xeon).", "RPBE single point on a slab in our DFT code, with a search for lower electronic states, 3 runs (169 to 174 atoms): 77 to 206 s each on 16 vCPUs (AMD EPYC, Intel Xeon).", "rev-vdW-DF2 force constants of an adsorbate by finite differences in our DFT code (174 atoms): 2,535 s on 16 vCPUs (Intel Xeon)."]}